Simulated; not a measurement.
{"formula": "CsLiBeCl4", "space_group": "P2_1/m", "property": "relaxed structure and formation energy", "method": {"name": "r²SCAN+rVV10", "program": "dft"}, "notes": ["A learned potential took the relaxation's first steps, and DFT finished it. No distortion of lower symmetry was looked for, except any that an order of spins or orbitals brings, so the crystal may be unstable against one.", "The hull is built from a list of measured and predicted phases of these elements, in the same method. Most of those were relaxed by a learned potential and then loosely by DFT, which in a few left the potential's cell as it was.", "A label such as Cl1 counts that element's sites, in the structure's order.", "The formation energy is relative to bcc Cs, bcc Li, hcp Be and Cl₂ molecules.", "Our list of phases has no other structure of this formula, so none was compared.", "The gap of a halide in r²SCAN+rVV10 is typically 25 to 35% too narrow, by our tests."], "structure": {"cell": {"a": 5.661, "b": 6.898, "c": 9.062, "beta": 106.63}, "sites": [["Cs", "2e", 0.2375, 0.25, 0.382], ["Li", "2e", 0.6246, 0.25, 0.9971], ["Be", "2e", 0.1302, 0.25, 0.7959], ["Cl", "2e", 0.0371, 0.25, 0.992], ["Cl", "2e", 0.842, 0.25, 0.6076], ["Cl", "4f", 0.355, 0.014, 0.7967]], "relaxed_in": "r²SCAN+rVV10", "before_relaxation": {"source": "a calculated one from the Alexandria database", "space_group": "P2_1/m", "cell": {"a": 5.896, "b": 7.024, "c": 9.476, "beta": 107.35}, "sites": [["Cs", "2e", 0.2328, 0.25, 0.3633], ["Li", "2e", 0.6195, 0.25, 0.9863], ["Be", "2e", 0.1274, 0.25, 0.7941], ["Cl", "2e", 0.0144, 0.25, 0.9739], ["Cl", "2e", 0.862, 0.25, 0.6029], ["Cl", "4f", 0.3479, 0.0167, 0.806]]}}, "values": {"formation_energy_eV_per_atom": -2.052, "energy_above_hull_meV_per_atom": 18, "cohesive_energy_eV_per_atom": 3.7, "band_gap_eV": 6.15, "gap_is_direct": true, "least_direct_gap_eV": 6.15, "density_g_per_cm3": 2.85, "volume_Å3_per_atom": 24.22, "magnetic_order": "none", "dimensions_of_bonding": 3, "is_polar": false, "nearest_neighbours_Å": {"Be–Cl": 1.99, "Li–Cl": 2.35, "Cs–Cl": 3.39}, "neighbours": {"Cs": "11 Cl at 3.39 to 3.97 Å and 1 Be at 3.97 Å", "Li": "5 Cl (1 at 2.35 and 4 at 2.59 Å) [LiCl₅ square pyramid]", "Be": "4 Cl (2 at 1.99 and 2 at 2.07 Å) [BeCl₄ tetrahedron, angles 104 to 114°]", "Cl1": "1 Be at 1.99 Å, 1 Li at 2.35 Å and 1 Cs at 3.39 Å", "Cl2": "1 Be at 1.99 Å and 4 Cs (1 at 3.44, 1 at 3.45 and 2 at 3.48 Å)", "Cl3": "1 Be at 2.07 Å, 2 Li at 2.59 Å and 3 Cs (1 at 3.66, 1 at 3.75 and 1 at 3.97 Å)"}, "shortest_distances_of_other_pairs_Å": {"Li–Be": 2.87, "Li–Li": 3.73}, "lowest_mixture_of_other_formulas": [{"formula": "Cs2BeCl4", "space_group": "Pnma", "share_of_atoms": 0.5, "formation_energy_eV_per_atom": -2.184, "structure_is_from": "the Materials Project"}, {"formula": "Li2BeCl4", "space_group": "Pnma", "share_of_atoms": 0.5, "formation_energy_eV_per_atom": -1.957, "structure_is_from": "the Materials Project"}], "energy_above_that_mixture_meV_per_atom": 18}, "notes_on_the_results": {"notes": ["Through its 5 Cl, Li shares edges with 2 Li and 1 Be, and corners with 3 Be. Through its 4 Cl, Be shares an edge with 1 Li, and corners with 3 Li. That count leaves out Cs.", "No moments survive from a start with parallel spins.", "The band gap is direct, at Γ. The valence bands are as high at the zone-boundary point k = (0, 0, 0.5), to within 0.01 eV. Here k is in the reciprocal axes of the conventional cell."], "on_the_method": {"known_error": "On compounds with a large volume per atom in our tests, it missed measured formation enthalpies by 0.06 eV per atom and volumes by 1.7% on average. Its competing phases and elements may have used any of our builds. Put on one zero, their energies agreed within 0.13 meV per atom in nine of ten, but about one magnetic run in fifty ended in another state."}}, "run_times": {"relaxation_and_ground_state": ["The learned potential PET-MAD, first guess at the structure, which DFT may not use (14 atoms): 12 s on 4 vCPUs (AMD EPYC).", "r²SCAN+rVV10 single point (14 atoms, 30 k-points, spin-polarised): 16 s on 4 vCPUs (Intel Xeon).", "r²SCAN+rVV10 single point (14 atoms, 126 k-points): 8 s on 16 vCPUs (Intel Xeon).", "r²SCAN+rVV10 relaxation (14 atoms, 30 k-points, 6 steps): 15 s on 16 vCPUs (Intel Xeon).", "r²SCAN+rVV10 single point with band energies, 2 runs (14 atoms, 36 k-points): 7 s (bands at 21 k-points) and 15 s (bands at 93 k-points) on 16 vCPUs (Intel Xeon).", "Together these used 14 vCPU-minutes."]}}